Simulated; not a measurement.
{"formula": "DyCuS2", "space_group": "Pnma", "property": "relaxed structure and formation energy", "method": {"name": "r²SCAN", "program": "our DFT code", "known_error": "On compounds of trivalent lanthanides with 4f in the core in our tests, it missed measured volumes by 1.5% and five formation enthalpies by 0.1 eV per atom on average. Its competing phases and elements may have used one too. Put on one zero, their energies agreed within 0.13 meV per atom in nine of ten, but about one magnetic run in fifty ended in another state."}, "notes": ["A learned potential took the relaxation's first steps, and DFT finished it. No distortion of lower symmetry was looked for, except any that an order of spins or orbitals brings, so the crystal may be unstable against one.", "The hull is built from a list of measured and predicted phases of these elements, in the same method. Most of those were relaxed by a learned potential and then loosely by DFT, which in a few left the potential's cell as it was.", "A label such as S1 counts that element's sites, in the structure's order.", "Dy is calculated as trivalent, with its 4f electrons held in the core, so their moment and levels are left out. Its PAW file is pslibrary's, regenerated with an added f projector that was set by agreement with VASP.", "r²SCAN puts Cu's and Ag's filled d levels too high, so such a compound's gap is typically 0.6 to 1.1 eV too narrow, and can close."], "values": {"formation_energy_eV_per_atom": -1.604, "energy_above_hull_meV_per_atom": 0, "band_gap_eV": 1.85, "gap_is_direct": false, "least_direct_gap_eV": 1.93, "density_g_per_cm3": 5.85, "volume_Å3_per_atom": 20.61, "magnetic_order_without_4f_moments": "none", "dimensions_of_bonding": 3, "is_polar": false, "nearest_neighbours_Å": {"Cu–S": 2.29, "Dy–S": 2.66}, "neighbours": {"Dy": "6 S at 2.66 to 2.80 Å and 3 Cu (2 at 3.30 and 1 at 3.34 Å) [DyS₆ octahedron, angles 86 to 96°]", "Cu": "4 S (1 at 2.29, 1 at 2.35 and 2 at 2.40 Å), 2 Cu at 2.76 Å and 3 Dy (2 at 3.30 and 1 at 3.34 Å) [CuS₄ tetrahedron]", "S1": "1 Cu at 2.29 Å and 3 Dy (2 at 2.66 and 1 at 2.71 Å)", "S2": "3 Cu (1 at 2.35 and 2 at 2.40 Å) and 3 Dy (1 at 2.79 and 2 at 2.80 Å)"}, "shortest_distances_of_other_pairs_Å": {"Dy–Dy": 3.94}, "lowest_mixture_of_other_formulas": [{"formula": "DyCu3S3", "space_group": "R-3", "share_of_atoms": 0.583, "formation_energy_eV_per_atom": -1.018, "structure_is_from": "the Materials Project"}, {"formula": "Dy2S3", "space_group": "Ia-3", "share_of_atoms": 0.417, "formation_energy_eV_per_atom": -2.404, "structure_is_by_analogy": true}], "energy_above_that_mixture_meV_per_atom": -8}, "measured": ["Measured at an unlisted temperature: a = 13.425 Å, b = 3.980 Å and c = 6.274 Å (Zeitschrift für Naturforschung B 62, 15, 2007; COD 7221516). The relaxed volume is 1.6% smaller. In the measured cell, the relaxed fractional coordinates put every atom within 0.15 Å of its measured place.", "Measured: volume 20.95 Å³/atom (diffraction)."], "structure": {"cell": {"a": 13.416, "b": 3.94, "c": 6.238}, "sites": [["Dy", "4c", 0.1342, 0.25, 0.0013], ["Cu", "4c", 0.4567, 0.25, 0.124], ["S", "4c", 0.2973, 0.25, 0.2565], ["S", "4c", 0.4607, 0.25, 0.7467]], "relaxed_in": "r²SCAN", "before_relaxation": {"source": "a measured one from the Crystallography Open Database", "space_group": "Pnma", "cell": {"a": 13.425, "b": 3.98, "c": 6.274}, "sites": [["Dy", "4c", 0.1347, 0.25, 0.0074], ["Cu", "4c", 0.4478, 0.25, 0.1115], ["S", "4c", 0.2935, 0.25, 0.2692], ["S", "4c", 0.4622, 0.25, 0.741]]}}, "notes_on_the_results": {"notes": ["The formation energy is relative to hcp Dy (with weak ferromagnetic 5d moments in r²SCAN; another order or stacking of that metal may lie slightly lower), fcc Cu and orthorhombic S₈.", "Another structure of this formula, one built by analogy with a form of TbCuS₂, in space group P2_1/c, lies 5 meV per atom below the crystal, which counts as a tie, and its volume is about 10% smaller.", "The relaxed crystal is itself among the listed phases, one from the Materials Project, and the Materials Project or the COD lists a sample in its space group.", "Formation energies here have false steps from one lanthanide to the next. The energy above the hull mostly cancels these steps. These calculations overstate the lanthanides' contraction. In our r²SCAN tests against measured cells, insulators' volumes were typically 2% too large with Pr or Nd and 1 to 2% too small with Dy to Tm, against 0.5% too large with Y, La or Lu.", "No moments survive from a start with parallel spins.", "The band gap is indirect, from Γ to a point near k = (0, 0, 0.3). The least direct gap lies at Γ. Here k is in the reciprocal axes of the conventional cell."]}, "run_times": {"relaxation_and_ground_state": ["Our DFT code, r²SCAN single point, 2 runs (16 atoms): 11 s (30 k-points, spin-polarised) and 22 s (112 k-points) on 4 vCPUs (AMD EPYC).", "Our DFT code, r²SCAN relaxation (16 atoms, 30 k-points, 5 steps): 23 s on 4 vCPUs (AMD EPYC).", "Our DFT code, r²SCAN single point with band energies (16 atoms, 30 k-points, bands at 57 k-points): 7 s on 16 vCPUs (AMD EPYC).", "Our DFT code, r²SCAN single point with band energies (16 atoms, 30 k-points, bands at 17 k-points): 11 s on 4 vCPUs (AMD EPYC).", "Together these used 6.3 vCPU-minutes."]}}